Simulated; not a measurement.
{"formula": "Rh2FeGe", "space_group": "P4/mmm", "property": "relaxed structure and formation energy", "method": {"name": "r²SCAN", "program": "dft", "known_error": "On magnetic metals in our tests, it missed measured formation enthalpies by 0.08 eV per atom and volumes by 2% on average. Its competing phases and elements may have used any of our builds. Put on one zero, their energies agreed within 0.13 meV per atom in nine of ten, but about one magnetic run in fifty ended in another state."}, "notes": ["A learned potential took the relaxation's first steps, and DFT finished it. No distortion of lower symmetry was looked for, except any that an order of spins or orbitals brings, so the crystal may be unstable against one.", "The hull is built from a list of measured and predicted phases of these elements, in the same method. Most of those were relaxed by a learned potential and then loosely by DFT, which in a few left the potential's cell as it was.", "In our tests the cohesive energies of 22 transition metals missed by 0.4 eV per atom on average, and a compound carries its elements' errors in proportion.", "The states at the Fermi level are averaged over about 0.1 eV.", "The formation energy is relative to fcc Rh, ferromagnetic bcc Fe and diamond Ge.", "r²SCAN puts the magnetic metals Cr, Fe and Co too low in energy beside many of their compounds, so one that has been made can seem unstable, most of all where that element is among its competing phases. In our tests, the formation energies of CoSb, Co₂P, Zr₂Co, HfCo₂, FeGe, FeSi and Cr₃Si lay about 0.1 to 0.2 eV per atom above measured ones, but those of Pt's alloys with Cr or Fe (CrPt₃, FePt, FePt₃ and Fe₃Pt) lay about as far below.", "r²SCAN can give a metal moments that are too large, or that the real one lacks, and can choose the wrong order."], "structure": {"cell": {"a": 4.003, "c": 3.382}, "sites": [["Rh", "2e", 0, 0.5, 0.5], ["Fe", "1a", 0, 0, 0], ["Ge", "1c", 0.5, 0.5, 0]], "relaxed_in": "r²SCAN", "before_relaxation": {"source": "a calculated one from the Alexandria database", "space_group": "P4/mmm", "cell": {"a": 4.081, "c": 3.344}, "sites": [["Rh", "2e", 0, 0.5, 0.5], ["Fe", "1a", 0, 0, 0], ["Ge", "1c", 0.5, 0.5, 0]]}}, "values": {"formation_energy_eV_per_atom": -0.336, "energy_above_hull_meV_per_atom": 75, "cohesive_energy_eV_per_atom": 5.19, "band_gap_eV": 0.0, "states_at_fermi_level_per_eV_per_atom": 0.61, "unenhanced_sommerfeld_coefficient_mJ_per_K2_per_mol_of_atoms": 1.45, "density_g_per_cm3": 10.24, "volume_Å3_per_atom": 13.55, "magnetic_order": "antiferromagnetic", "kind_of_order_is_decided_in_this_method": true, "net_moment_μB_per_formula_unit": 0.0, "dimensions_of_bonding": 3, "is_polar": false, "nearest_neighbours_Å": {"Rh–Fe": 2.62, "Rh–Ge": 2.62}, "neighbours": {"Rh": "4 Fe at 2.62 Å, 4 Ge at 2.62 Å and 4 Rh at 2.83 Å [cuboctahedron]", "Fe": "8 Rh at 2.62 Å and 4 Ge at 2.83 Å [cuboctahedron]", "Ge": "8 Rh at 2.62 Å and 4 Fe at 2.83 Å [cuboctahedron]"}, "shortest_distances_of_other_pairs_Å": {"Fe–Fe": 3.38, "Ge–Ge": 3.38}, "lowest_mixture_of_other_formulas": [{"formula": "FeRh4Ge2", "space_group": "R-3m", "share_of_atoms": 0.7, "formation_energy_eV_per_atom": -0.46, "structure_is_from": "Alexandria"}, {"formula": "Fe3Rh", "space_group": "P4/mmm", "share_of_atoms": 0.2, "formation_energy_eV_per_atom": -0.165, "structure_is_from": "Alexandria"}, {"formula": "RhGe", "space_group": "Pnma", "share_of_atoms": 0.1, "formation_energy_eV_per_atom": -0.558, "structure_is_from": "the Materials Project"}], "energy_above_that_mixture_meV_per_atom": 75}, "measured": ["Measured on Rh2FeGe (L21 type, tetragonally distorted, I4/mmm): saturation moment per atom 0.547 μB (77 K, in 3 kOe field, may be unsaturated).", "Measured on Rh2FeGe (phase not stated): saturation moment per atom 0.547 μB (77 K, in 3 kOe)."], "notes_on_the_results": {"notes": ["Another structure of this formula, one built by analogy with a form of Rh₂FeSn, in space group I4/mmm, lies 66 meV per atom below the crystal. That structure has a formation energy of −0.401 eV per atom and 13.5 Å³ per atom, and is listed with 4 atoms in its primitive cell. On its own mesh of k-points, that structure's gap is zero in r²SCAN."]}, "run_times": {"relaxation_and_ground_state": ["The learned potential PET-OMat, first guess at the structure, which DFT may not use (4 atoms): 9 s on 4 vCPUs (AMD EPYC).", "r²SCAN single point, 14 runs: from 4 s (4 atoms, 588 k-points, light settings) to 30 s (8 atoms, 792 k-points, spin-polarised) on 4 vCPUs (Intel Xeon), summing to 3.2 min.", "r²SCAN single point (16 atoms, 144 k-points, spin-polarised, light settings): 8 s on 16 vCPUs (Intel Xeon).", "r²SCAN relaxation (4 atoms, 686 k-points, spin-polarised, 5 steps): 16 s on 4 vCPUs (Intel Xeon).", "r²SCAN relaxation, 4 runs (spin-polarised): from 12 s (8 atoms, 384 k-points, 5 steps) to 23 s (4 atoms, 3,584 k-points, 5 steps) on 16 vCPUs (Intel Xeon), summing to 68 s.", "r²SCAN single point with band energies (8 atoms, 792 k-points, bands at 190 k-points, spin-polarised): 15 s on 16 vCPUs (Intel Xeon).", "Together these used 39 vCPU-minutes."]}}